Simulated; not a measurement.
{"formula": "HfTa2Pd9", "space_group": "I4/mmm", "property": "optical response and colour of a metal", "method": {"name": "r²SCAN", "program": "dft", "known_error": "In our tests on 21 metals, its reflectance near 633 nm missed the measured one by 4 percentage points in the median, but by 19 to 28 in copper, TiN and AuAl₂, and in an earlier test by 38 in VN."}, "notes": ["The spectrum is that of independent particles, without local fields or spin–orbit coupling. The free electrons' damping isn't calculated, but taken as 0.1 eV. The transitions between bands are smeared by 0.1 eV, and their lifetimes, which would smooth peaks and dips, are left out.", "A reflectance is a flat surface's at normal incidence, and the colour is that of its mirror reflection in daylight. They and ε are means over polarisations. The film is free-standing and has that mean ε, and the sunlight is AM1.5G. The sphere is far smaller than the wavelength, and a value for a range is a mean over photon energy.", "The lowest plasmon is taken as the first energy at which ε₁ rises through zero with an ε₂ under 2, or under 5 if that zero is sharp. The strongest peak of energy loss can lie far higher. Over 8 eV ε₁ often grazes zero, so the plasmon can be many eV wide, and another zero could have counted. Its energy hasn't been tested against measurement."], "structure": {"cell": {"a": 3.918, "c": 24.099}, "sites": [["Hf", "2a", 0, 0, 0], ["Ta", "4e", 0, 0, 0.3333], ["Pd", "2b", 0, 0, 0.5], ["Pd", "4d", 0, 0.5, 0.25], ["Pd", "4e", 0, 0, 0.1681], ["Pd", "8g", 0, 0.5, 0.0863]], "relaxed_in": "r²SCAN", "starting_structure": "a calculated one, made by putting other elements into a structure from the Materials Project or the Crystallography Open Database and relaxing it with the learned potential PET-OMat"}, "values": {"unscreened_plasma_energy_of_free_electrons_eV": 4.22, "least_unscreened_plasma_energy_over_polarisations_eV": 3.18, "polarisation_of_plasmon_and_onset": "across c", "lowest_plasmon_eV": 9.93, "interband_onset_eV": null, "reflectance_percent": {"450 nm": 55, "550 nm": 51, "633 nm": 51, "650 nm": 50}, "permittivity_at_633_nm": {"ε1": 16, "ε2": 22}, "interband_ε2": {"0.5 eV": 10, "0.75 eV": 7.9, "1 eV": 13, "1.25 eV": 19, "1.5 eV": 20, "2 eV": 22, "3 eV": 28, "5 eV": 10}, "colour_CIELAB": {"L*": 77, "a*": 2, "b*": -3, "C*": 3}, "sunlight_absorbed_by_an_opaque_piece_percent": 48, "daylight_through_a_10_nm_film_percent": 17, "width_of_hyperbolic_range_eV": 0.0, "absorption_of_a_small_sphere_in_water_um2_per_um3": {"400 to 700 nm": 7.3, "700 to 1350 nm": 3.7}, "mean_interband_ε2_from_800_to_2500_nm": 14}, "ground_state": {"method": "r²SCAN", "program": "dft", "energy_above_hull_meV_per_atom": 19, "magnetic_order": "none"}, "notes_on_the_results": {"notes": ["The free electrons' plasma energy is 4.22 eV (4.6 across c and 3.2 along c). The plasmon is given for light polarised across c, where the crystal conducts best. That polarisation's ε₁ first rises through zero at 0.82 eV, but with an ε₂ of 11 that is too damped to count as a plasmon. The lowest zero that is sharp, or has little loss, is the plasmon at 9.93 eV.", "Up to 8 eV, the mean ε₂ of the transitions between bands has a local peak of 30 at 3.3 eV. For light polarised across c, the ε₂ of the transitions between bands is already over 1 at 0.3 eV, the lowest energy that is looked at, so no onset is given. A clear window, in which it stays under 1 just above the plasmon, is looked for only where the plasmon lies under 5 eV.", "At 633 nm, depending on the polarisation, it reflects 52% across c and 48% along c, a contrast of 4 points.", "Between 0.5 and 5 eV, a small sphere of it in water absorbs with its most prominent peak at 0.78 eV, where its cross-section for each volume is 6.6 μm² per μm³ and ε is −4.0 + 11i for the polarisation that absorbs most. By 5 eV that cross-section has risen further, to 52. The sphere's plasmon needs ε₁ near −3.5 and a small ε₂.", "From 3.26 eV to 3.50 eV, ε₁ is negative for one polarisation and positive for another, and that is the widest of several such stretches. But to count as hyperbolic it has to be larger in size than ε₂ in both, and no such range is 0.05 eV wide. Within that stretch it comes nearest at 3.40 eV, where ε is −5.6 + 29i across c and 6.1 + 32i along c."]}, "run_times": {"this_property": ["r²SCAN single point with independent-particle optics (12 atoms, 324 k-points, 162-point k-mesh for the optics, 226 bands, k·p interpolation between the k-points): 3.1 min on 4 vCPUs (AMD EPYC)."]}}